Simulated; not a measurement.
{"formula": "La3Cu4", "space_group": "Cmcm", "property": "orbital make-up of the electronic states", "method": {"name": "r²SCAN, with Löwdin's projections of the states", "program": "our DFT code", "known_error": "In our tests on 61 crystals, our DFT code and VASP agreed within 0.05 eV on a centre and 1 point on a share nine times in ten, but another choice of orbitals often changes a share by 10 to 60% of itself, and typically moves a centre by 0.1 eV, or by 0.3 for an early metal's d and 0.7 for a metal's p."}, "notes": ["Our DFT code projects the states on free atoms' orbitals, made orthogonal by Löwdin's method, and our own script averages over energy, so counts and shares are approximate.", "A shell's centre is the mean energy of the middle 80% of its filled states, over all its element's atoms, and its marks are the means around their 10% and 90% points. Its count includes its share of the bonds, so a formally empty shell has one too.", "Energies are from the Fermi level, and states are counted down to −12 eV, or −17 for La 5d. A shell may have gaps between its marks, so its centre is a mean and needn't be a level. Weight in a distant band can pull a mark far out, and the centre too.", "Densities of states are of both spins, and are converged to about 5%, except beside narrow peaks and in dips. Those at the Fermi level are averaged over about 0.1 eV, so beside a steep edge they take in its tail.", "The rest of the states lies in shells that aren't named, such as most elements' outer s, or in no orbital, as between the atoms. Most metals' empty p shells aren't projected on, so their neighbours' counts and shares take in part of that weight.", "The d shell of La is wide enough to take in part of the neighbours' states, so its weight in the filled states and at the Fermi level can be too high.", "The f shell of La is empty in the free atom, so its count is mixed in from other states, and its weight in the filled states and at the Fermi level depends much on the projection."], "structure": {"cell": {"a": 4.471, "b": 10.416, "c": 13.198}, "sites": [["La", "4c", 0, 0.0185, 0.25], ["La", "8f", 0, 0.2659, 0.5996], ["Cu", "4a", 0, 0, 0], ["Cu", "4c", 0, 0.3207, 0.25], ["Cu", "8f", 0, 0.4448, 0.0838]], "relaxed_in": "r²SCAN", "starting_structure": "a calculated one from the Alexandria database"}, "values": {"filled_shells": {"La 5d": {"electrons_per_atom": 2.4, "centre_eV": -1.82, "lower_mark_eV": -4.3, "upper_mark_eV": -0.2}, "La 4f": {"electrons_per_atom": 0.2, "centre_eV": -1.61, "lower_mark_eV": -3.8, "upper_mark_eV": -0.1}, "Cu 3d": {"electrons_per_atom": 9.7, "centre_eV": -3.21, "lower_mark_eV": -3.9, "upper_mark_eV": -2.4}}, "states_at_the_fermi_level_per_eV_per_atom": 0.82, "mean_states_per_eV_per_atom_in_ranges_from_the_fermi_level": {"−1.5 to 0 eV": 0.63, "−0.3 to 0 eV": 0.87, "0 to 0.3 eV": 0.9, "0 to 1.5 eV": 1.03}, "shares_at_the_fermi_level_percent": {"La 5d": 62, "Cu 3d": 7, "La 4f": 7, "the rest": 23}, "states_at_the_fermi_level_per_eV_per_atom_of_its_element": {"La 5d": 1.19, "La 4f": 0.14, "Cu 3d": 0.1}}, "ground_state": {"method": "r²SCAN", "program": "our DFT code", "energy_above_hull_meV_per_atom": 38, "magnetic_order": "none"}, "notes_on_the_results": {"notes": ["Within 1.5 eV of the Fermi level the density of states, per eV and atom and averaged over about 0.1 eV, is highest (1.25) at +1.15 eV. Within 1.5 eV of the Fermi level it is lowest (0.40) at −1.05 eV."]}, "run_times": {"this_property": ["Our DFT code, r²SCAN single point with density of states (14 atoms, 243 k-points, 1,280-point k-mesh for the density of states): 60 s on 16 vCPUs (AMD EPYC)."]}}